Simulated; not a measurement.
{"formula": "Zr3Ru4Sb", "space_group": "R-3m", "property": "optical response and colour of a metal", "method": {"name": "r²SCAN", "program": "dft", "known_error": "In our tests on 21 metals, its reflectance near 633 nm missed the measured one by 4 percentage points in the median, but by 19 to 28 in copper, TiN and AuAl₂, and in an earlier test by 38 in VN."}, "notes": ["The spectrum is that of independent particles, without local fields or spin–orbit coupling. The free electrons' damping isn't calculated, but taken as 0.1 eV. The transitions between bands are smeared by 0.1 eV, and their lifetimes, which would smooth peaks and dips, are left out.", "A reflectance is a flat surface's at normal incidence, and the colour is that of its mirror reflection in daylight. They and ε are means over polarisations. The film is free-standing and has that mean ε, and the sunlight is AM1.5G. The sphere is far smaller than the wavelength, and a value for a range is a mean over photon energy. The dip is the lowest clear local minimum from 390 to 750 nm, and its place is only rough.", "These are the figures of the magnetic order that is given, and can change much with that order. The plasma energy and colour can be far off if the moments are false.", "The lowest plasmon is taken as the first energy at which ε₁ rises through zero with an ε₂ under 2, or under 5 if that zero is sharp. The strongest peak of energy loss can lie far higher. Over 8 eV ε₁ often grazes zero, so the plasmon can be many eV wide, and another zero could have counted. Its energy hasn't been tested against measurement.", "The remaining notes are on the crystal's structure and ground state.", "The magnetic orders were compared without spin–orbit coupling, which is strong on Ru, and can change which is lowest."], "caution": "The crystal's structure or ground state is in some doubt; see the notes after the results.", "structure": {"cell": {"a": 4.574, "c": 22.631}, "sites": [["Zr", "3a", 0, 0, 0], ["Zr", "6c", 0, 0, 0.2479], ["Ru", "6c", 0, 0, 0.123], ["Ru", "6c", 0, 0, 0.3744], ["Sb", "3b", 0, 0, 0.5]], "relaxed_in": "r²SCAN", "starting_structure": "a guess, made by putting other elements into another crystal's structure, and relaxing or resizing it with learned potentials"}, "values": {"unscreened_plasma_energy_of_free_electrons_eV": 2.43, "polarisation_of_plasmon_and_onset": "none, as they are those of the mean ε", "lowest_plasmon_eV": 13.8, "interband_onset_eV": null, "reflectance_percent": {"450 nm": 52, "550 nm": 51, "633 nm": 49, "650 nm": 50}, "permittivity_at_633_nm": {"ε1": 13, "ε2": 21}, "dip_in_reflectance": {"wavelength_nm": 620, "reflectance_percent": 49}, "interband_ε2": {"0.5 eV": 18, "0.75 eV": 9.8, "1 eV": 11, "1.25 eV": 21, "1.5 eV": 28, "2 eV": 20, "3 eV": 26, "5 eV": 16}, "colour_CIELAB": {"L*": 77, "a*": -1, "b*": -2, "C*": 2}, "sunlight_absorbed_by_an_opaque_piece_percent": 48, "daylight_through_a_10_nm_film_percent": 18, "width_of_hyperbolic_range_eV": 0.0, "absorption_of_a_small_sphere_in_water_um2_per_um3": {"400 to 700 nm": 7.4, "700 to 1350 nm": 2.2}, "mean_interband_ε2_from_800_to_2500_nm": 16}, "ground_state": {"method": "r²SCAN", "program": "dft", "energy_above_hull_meV_per_atom": 57, "magnetic_order": "ferromagnetic"}, "notes_on_the_results": {"notes": ["The mean ε₁ first rises through zero at 0.49 eV, but with an ε₂ of 24 that is too damped to count as a plasmon. The lowest zero that is sharp, or has little loss, is the plasmon at 13.80 eV.", "Up to 8 eV, the mean ε₂ of the transitions between bands has local peaks of 33 at 1.6 eV and 26 at 3.0 eV. It is already over 1 at 0.3 eV, the lowest energy that is looked at, so no onset is given. A clear window, in which it stays under 1 just above the plasmon, is looked for only where the plasmon lies under 5 eV.", "The absorption of a small sphere of it in water has no strong, clear peak between 0.5 and 5 eV, but rises to 34 μm² per μm³ by 5 eV. The sphere's plasmon needs ε₁ near −3.5 and a small ε₂.", "From 3.89 eV to 4.13 eV, ε₁ is negative for one polarisation and positive for another. But to count as hyperbolic it has to be larger in size than ε₂ in both, and no such range is 0.05 eV wide. Within that stretch it comes nearest at 4.04 eV, where ε is −1.1 + 21i across c and 1.2 + 23i along c.", "The remaining notes are on the crystal's structure and ground state.", "DFT often gives a metal weak moments that the real one lacks, so this one's may not be real."]}, "run_times": {"this_property": ["r²SCAN single point with independent-particle optics (8 atoms, 864 k-points, 135 bands, k·p interpolation between the k-points, spin-polarised): 67 s on 16 vCPUs (AMD EPYC)."]}}